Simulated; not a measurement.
{"material": "amorphous Si₀.₆Ca₀.₄O₁.₁₆N₀.₂₉ on SiGe", "family": "amorphous insulators on silicon, germanium and other cubic channels", "design": {"channel": "SiGe", "host": "Si", "guest": "Ca", "share": 0.4, "nitrogen": 0.2}, "what": "one periodic stack of amorphous Si₀.₆Ca₀.₄O₁.₁₆N₀.₂₉ and SiGe(001), with two interfaces", "formula": "Ca22Ge44N18O77Si77", "method": "A stack is periodic, with two abrupt interfaces on SiGe(001), and has no native oxide, interlayer, hydrogen or fixed charge. The insulator has just enough extra anions to take the electrons of the faces' cut bonds. The channel is an unstrained, ordered cell of eight atoms, and not a random alloy. The insulator was melted and quenched between the faces by the learned potential PET-MAD, with every mass set to 25 u, under restraints that keep the channel whole, its back bonds free of anions, the anions apart and the film unpolarised. Then r²SCAN relaxed it for up to about eight steps at one k-point, with the channel's inner planes held, and lined up the two sides by the potentials at their atoms. The insulator's edges are medians over 6 cells of the glass alone, which PET-MAD quenched and r²SCAN relaxed. They are from PBE0 with 1/ε∞ of exact exchange, in one snapshot of PET-MAD's zero-point and 300 K vibrations. The channel's edges are HSE06's at r²SCAN's lattice, with the valence edge raised as spin–orbit coupling raises r²SCAN's. The code is our DFT code, but for the channel's lattice and spin–orbit shift and the glass's ε∞, which are VASP's.", "check_against_measurements": {"summary": "This method failed its check, against internal photoemission from one group on 12 channels and photoemission from seven groups on silicon. Between channels, a change in the insulator's conduction edge over the channel's valence edge was 0.68 eV off (root mean square), where 0.5 was allowed and predicting no change gives 0.70. A change of insulator was 0.69 eV off for electrons, against 0.64, and 0.87 for holes, against 0.92. Without silica, both were about twice as far off as predicting no change. Against internal photoemission, the conduction edges of insulators other than silica lay 0.5 eV too low on silicon, on average, and 0.5 eV too high on germanium. Barriers for holes were 0.7 eV too high on average, and Al₂O₃'s and HfO₂'s on silicon 0.9 to 2.3 eV too high. Nine of the alloy channels weren't compared, SiGe among them. The channel's gap, which the barrier for electrons subtracts, is unchecked, as are the density, the permittivity and the bonds.", "properties": {}}, "caveats": ["The potential feels no long-range field, and it sets where the ions near the interface end up, and so the interface's dipole. Melting eight pairs again in r²SCAN moved their mean barriers by up to 0.7 eV, and the standard errors leave that out.", "A stack has a gap if r²SCAN gives it over 0.3 eV at its one k-point. The others are averaged in, and the mean is unsound if they are the majority.", "By our own rule, a cell is partly crystallised if its cations' strongest Bragg peak is over half a perfect crystal's. Glassy ones have 0.15 to 0.4 of it, and some lie between.", "The hybrid's gaps of these glasses can miss those of real films by about 2 eV either way. Silica's is 9.9 eV against a measured 8.9 (Afanas'ev and Stesmans, 2000)."], "this_stack": {"electron_barrier_ev": null, "hole_barrier_ev": null, "r2scan_gap_at_one_k_point_ev": 0.048}, "mean_of_all_stacks": {"electron_barrier_ev": null, "hole_barrier_ev": null, "percent_with_a_gap": 30.0}, "partly_crystallised": false, "strongest_bragg_peak_of_the_cations": 0.182, "mean_atom_of_the_channel_faces": {"bonds_to_insulator_anions": 1.75, "bonds_to_insulator_cations": 0.062, "bonds_along_the_face": 0.0, "share_with_under_four_bonds": 0.188}, "largest_force_left_ev_angstrom": 0.09, "quench_ps": 13.8, "structure_from_learned_potential": {"lattice_angstrom": [[11.106, 0.0, 0.0], [0.0, 11.106, 0.0], [0.0, 0.0, 33.601]], "sites_fractional": [["Si", 0.0164, 0.0165, 0.4149], ["Ge", 0.2299, 0.2333, 0.4149], ["Si", 0.9828, 0.4782, 0.4111], ["Ge", 0.2699, 0.7763, 0.4105], ["Si", 0.4885, 0.9754, 0.4191], ["Ge", 0.7597, 0.2652, 0.4174], ["Si", 0.5417, 0.5292, 0.4253], ["Ge", 0.7271, 0.7286, 0.4023], ["Si", 0.1205, 0.3689, 0.3713], ["Ge", 0.386, 0.1257, 0.3767], ["Si", 0.1214, 0.8834, 0.3712], ["Ge", 0.3887, 0.6173, 0.3778], ["Si", 0.6223, 0.3845, 0.3759], ["Ge", 0.8803, 0.1282, 0.3734], ["Si", 0.6169, 0.883, 0.3705], ["Ge", 0.8889, 0.625, 0.3697], ["Si", 0.0005, 0.2482, 0.3298], ["Ge", 0.2526, 0.0066, 0.3316], ["Si", 0.0082, 0.7543, 0.3299], ["Ge", 0.2503, 0.5018, 0.3334], ["Si", 0.5053, 0.2538, 0.3335], ["Ge", 0.7494, 0.0056, 0.3315], ["Si", 0.5006, 0.7457, 0.3316], ["Ge", 0.746, 0.5006, 0.331], ["Si", 0.1223, 0.125, 0.2892], ["Ge", 0.3778, 0.375, 0.2892], ["Si", 0.1223, 0.625, 0.2892], ["Ge", 0.3778, 0.875, 0.2892], ["Si", 0.6223, 0.125, 0.2892], ["Ge", 0.8778, 0.375, 0.2892], ["Si", 0.6223, 0.625, 0.2892], ["Ge", 0.8778, 0.875, 0.2892], ["Si", 0.0027, 0.0, 0.2479], ["Ge", 0.2472, 0.25, 0.2479], ["Si", 0.0027, 0.5, 0.2479], ["Ge", 0.2472, 0.75, 0.2479], ["Si", 0.5027, 0.0, 0.2479], ["Ge", 0.7472, 0.25, 0.2479], ["Si", 0.5027, 0.5, 0.2479], ["Ge", 0.7472, 0.75, 0.2479], ["Si", 0.1223, 0.375, 0.2066], ["Ge", 0.3778, 0.125, 0.2066], ["Si", 0.1223, 0.875, 0.2066], ["Ge", 0.3778, 0.625, 0.2066], ["Si", 0.6223, 0.375, 0.2066], ["Ge", 0.8778, 0.125, 0.2066], ["Si", 0.6223, 0.875, 0.2066], ["Ge", 0.8778, 0.625, 0.2066], ["Si", 0.0027, 0.25, 0.1653], ["Ge", 0.2472, 0.0, 0.1653], ["Si", 0.0027, 0.75, 0.1653], ["Ge", 0.2472, 0.5, 0.1653], ["Si", 0.5027, 0.25, 0.1653], ["Ge", 0.7472, 0.0, 0.1653], ["Si", 0.5027, 0.75, 0.1653], ["Ge", 0.7472, 0.5, 0.1653], ["Si", 0.1223, 0.125, 0.1239], ["Ge", 0.3778, 0.375, 0.1239], ["Si", 0.1223, 0.625, 0.1239], ["Ge", 0.3778, 0.875, 0.1239], ["Si", 0.6223, 0.125, 0.1239], ["Ge", 0.8778, 0.375, 0.1239], ["Si", 0.6223, 0.625, 0.1239], ["Ge", 0.8778, 0.875, 0.1239], ["Si", 0.0041, 0.0029, 0.082], ["Ge", 0.2463, 0.2508, 0.0817], ["Si", 0.9999, 0.5029, 0.0816], ["Ge", 0.2454, 0.7526, 0.0811], ["Si", 0.5034, 0.9992, 0.0807], ["Ge", 0.7499, 0.2488, 0.0838], ["Si", 0.4972, 0.5075, 0.085], ["Ge", 0.7507, 0.7455, 0.0825], ["Si", 0.1103, 0.371, 0.0402], ["Ge", 0.385, 0.135, 0.0398], ["Si", 0.1206, 0.878, 0.0392], ["Ge", 0.3866, 0.6354, 0.0407], ["Si", 0.6352, 0.3955, 0.0498], ["Ge", 0.8849, 0.1353, 0.0407], ["Si", 0.6165, 0.8578, 0.0407], ["Ge", 0.8907, 0.6368, 0.0382], ["Si", 0.0174, 0.2353, 0.9917], ["Ge", 0.2397, 0.0189, 0.9988], ["Si", 0.9932, 0.7733, 0.9919], ["Ge", 0.2452, 0.5038, 0.0076], ["Si", 0.5269, 0.2753, 0.0086], ["Ge", 0.7761, 0.9685, 0.009], ["Si", 0.531, 0.7161, 0.9912], ["Ge", 0.7378, 0.5242, 0.0014], ["O", 0.707, 0.392, 0.5534], ["Si", 0.1439, 0.0872, 0.7072], ["Si", 0.2013, 0.382, 0.8084], ["Si", 0.9002, 0.1902, 0.6691], ["O", 0.7386, 0.9, 0.5989], ["O", 0.7195, 0.8819, 0.5229], ["O", 0.4786, 0.2563, 0.8324], ["O", 0.8858, 0.784, 0.859], ["Ca", 0.9083, 0.3625, 0.5727], ["Si", 0.4875, 0.4693, 0.6198], ["O", 0.6702, 0.2086, 0.9076], ["O", 0.1065, 0.2895, 0.5729], ["O", 0.3877, 0.8734, 0.4296], ["Si", 0.4595, 0.6934, 0.6641], ["O", 0.3563, 0.0996, 0.8789], ["Si", 0.8168, 0.9223, 0.9314], ["O", 0.0034, 0.6484, 0.7406], ["O", 0.0426, 0.1899, 0.6884], ["O", 0.5852, 0.3785, 0.7754], ["O", 0.4251, 0.8047, 0.6331], ["O", 0.7662, 0.6374, 0.7405], ["Si", 0.0801, 0.1795, 0.543], ["Ca", 0.2204, 0.6863, 0.7574], ["Si", 0.8499, 0.9949, 0.7789], ["O", 0.4717, 0.3624, 0.9738], ["Si", 0.2323, 0.7299, 0.5032], ["O", 0.8719, 0.0406, 0.661], ["N", 0.3853, 0.7212, 0.7077], ["O", 0.6042, 0.695, 0.6672], ["Si", 0.9478, 0.7596, 0.8168], ["Si", 0.9884, 0.5372, 0.7741], ["Ca", 0.8333, 0.1844, 0.87], ["O", 0.3329, 0.6453, 0.8819], ["O", 0.3732, 0.2764, 0.5057], ["Ca", 0.2447, 0.865, 0.668], ["O", 0.1273, 0.6338, 0.5186], ["Si", 0.7413, 0.7556, 0.8676], ["O", 0.9928, 0.5177, 0.9302], ["Si", 0.9262, 0.9481, 0.6955], ["Si", 0.6314, 0.1341, 0.9447], ["Si", 0.0766, 0.5136, 0.496], ["O", 0.1415, 0.063, 0.5662], ["O", 0.5529, 0.0124, 0.4596], ["Si", 0.4367, 0.119, 0.8392], ["O", 0.1294, 0.4961, 0.7825], ["N", 0.6426, 0.6424, 0.4371], ["O", 0.7044, 0.6173, 0.8648], ["Si", 0.2455, 0.2871, 0.4843], ["O", 0.8946, 0.0083, 0.9039], ["O", 0.9372, 0.1546, 0.5387], ["Si", 0.3596, 0.112, 0.9273], ["Si", 0.4158, 0.9298, 0.6006], ["N", 0.2736, 0.0869, 0.6817], ["Si", 0.6082, 0.9349, 0.8063], ["Si", 0.0819, 0.1191, 0.8048], ["N", 0.7009, 0.0207, 0.7797], ["Si", 0.4213, 0.8488, 0.7335], ["O", 0.5077, 0.4713, 0.4675], ["N", 0.9758, 0.2675, 0.9458], ["O", 0.9331, 0.613, 0.8118], ["O", 0.6357, 0.1962, 0.9888], ["Ca", 0.8484, 0.7455, 0.5623], ["O", 0.5452, 0.0214, 0.8419], ["N", 0.4896, 0.873, 0.78], ["Ca", 0.5753, 0.2203, 0.6085], ["O", 0.956, 0.4673, 0.5168], ["O", 0.7912, 0.4294, 0.9617], ["O", 0.1978, 0.4252, 0.4956], ["O", 0.4505, 0.7886, 0.9612], ["O", 0.8697, 0.3995, 0.4275], ["O", 0.1309, 0.019, 0.838], ["O", 0.703, 0.6208, 0.53], ["N", 0.7201, 0.2384, 0.4674], ["O", 0.1084, 0.119, 0.9893], ["Ca", 0.8132, 0.0608, 0.4907], ["O", 0.4691, 0.498, 0.8305], ["Ca", 0.7326, 0.5482, 0.6701], ["O", 0.1985, 0.8573, 0.5251], ["O", 0.5414, 0.5459, 0.5804], ["O", 0.4096, 0.5662, 0.6456], ["O", 0.6666, 0.8274, 0.8334], ["O", 0.8396, 0.3783, 0.8883], ["Ca", 0.6434, 0.2063, 0.7394], ["O", 0.0939, 0.7828, 0.8184], ["O", 0.6637, 0.0902, 0.5565], ["O", 0.2634, 0.8929, 0.5982], ["Ca", 0.6655, 0.8835, 0.6622], ["N", 0.4112, 0.0886, 0.5951], ["O", 0.3058, 0.8671, 0.8343], ["O", 0.7879, 0.5704, 0.6009], ["N", 0.8872, 0.8355, 0.7779], ["N", 0.6247, 0.6094, 0.9754], ["O", 0.482, 0.9507, 0.7033], ["Si", 0.9105, 0.401, 0.9302], ["O", 0.1247, 0.11, 0.4236], ["Ca", 0.9552, 0.2511, 0.7526], ["O", 0.3311, 0.3718, 0.7834], ["O", 0.0195, 0.8689, 0.5801], ["Si", 0.6861, 0.5302, 0.568], ["Ca", 0.7172, 0.5369, 0.7974], ["Si", 0.362, 0.3849, 0.942], ["Ca", 0.6582, 0.4627, 0.9094], ["Si", 0.6545, 0.9448, 0.5612], ["O", 0.4956, 0.0834, 0.9413], ["O", 0.3104, 0.2484, 0.9356], ["Si", 0.3674, 0.516, 0.8662], ["N", 0.4816, 0.0342, 0.6337], ["O", 0.5063, 0.1888, 0.6946], ["N", 0.2717, 0.0044, 0.9461], ["N", 0.2608, 0.487, 0.9561], ["O", 0.7294, 0.8235, 0.9106], ["Si", 0.4276, 0.0769, 0.681], ["O", 0.1447, 0.1933, 0.5003], ["Si", 0.8699, 0.7373, 0.7366], ["O", 0.4062, 0.3634, 0.6009], ["N", 0.2783, 0.885, 0.7512], ["N", 0.1148, 0.2636, 0.8127], ["O", 0.3559, 0.077, 0.8012], ["O", 0.8877, 0.237, 0.6248], ["Si", 0.1513, 0.9148, 0.5664], ["Ca", 0.3692, 0.8372, 0.9059], ["O", 0.0746, 0.9573, 0.6923], ["O", 0.0487, 0.5411, 0.4489], ["N", 0.929, 0.0981, 0.8063], ["O", 0.6029, 0.4151, 0.6426], ["O", 0.8152, 0.2515, 0.7018], ["O", 0.9412, 0.9673, 0.4514], ["Ca", 0.083, 0.0644, 0.9187], ["Ca", 0.5476, 0.1756, 0.4989], ["O", 0.2435, 0.4489, 0.8503], ["O", 0.3657, 0.6813, 0.5127], ["Ca", 0.7578, 0.4486, 0.4867], ["O", 0.5163, 0.887, 0.5657], ["Ca", 0.8943, 0.0407, 0.5926], ["O", 0.1259, 0.1024, 0.7554], ["Ca", 0.2596, 0.2208, 0.6126], ["Si", 0.467, 0.3739, 0.8027], ["Si", 0.1642, 0.8785, 0.8478], ["O", 0.8943, 0.0327, 0.7334], ["Ca", 0.5634, 0.7501, 0.4996], ["O", 0.1512, 0.8449, 0.8933], ["Ca", 0.1386, 0.6304, 0.917], ["Si", 0.3496, 0.9319, 0.7924], ["N", 0.8808, 0.875, 0.9761], ["O", 0.7166, 0.0135, 0.9558], ["Ca", 0.3998, 0.478, 0.5255], ["N", 0.8632, 0.8143, 0.6934], ["O", 0.4312, 0.4325, 0.9016], ["O", 0.8951, 0.4329, 0.7664], ["O", 0.2027, 0.7426, 0.4564]]}, "structure_after_r2scan": {"lattice_angstrom": [[11.106, 0.0, 0.0], [0.0, 11.106, 0.0], [0.0, 0.0, 33.601]], "sites_fractional": [["Si", 0.0117, 0.0121, 0.4135], ["Ge", 0.2247, 0.2292, 0.4153], ["Si", 0.9788, 0.4708, 0.4103], ["Ge", 0.2693, 0.7756, 0.4102], ["Si", 0.4874, 0.9731, 0.4195], ["Ge", 0.757, 0.2593, 0.4168], ["Si", 0.5358, 0.5215, 0.4235], ["Ge", 0.7237, 0.7208, 0.4016], ["Si", 0.12, 0.3662, 0.3713], ["Ge", 0.3838, 0.124, 0.3774], ["Si", 0.1217, 0.8805, 0.3705], ["Ge", 0.385, 0.6162, 0.3767], ["Si", 0.6207, 0.3791, 0.3744], ["Ge", 0.8765, 0.1257, 0.3716], ["Si", 0.616, 0.8798, 0.3711], ["Ge", 0.8906, 0.6237, 0.3703], ["Si", 0.9996, 0.2472, 0.3298], ["Ge", 0.2521, 0.0058, 0.3318], ["Si", 0.007, 0.7531, 0.3297], ["Ge", 0.248, 0.4995, 0.3328], ["Si", 0.5024, 0.2508, 0.333], ["Ge", 0.7466, 0.0014, 0.3309], ["Si", 0.4995, 0.7443, 0.3316], ["Ge", 0.7449, 0.4997, 0.3314], ["Si", 0.1223, 0.125, 0.2892], ["Ge", 0.3778, 0.375, 0.2892], ["Si", 0.1223, 0.625, 0.2892], ["Ge", 0.3778, 0.875, 0.2892], ["Si", 0.6223, 0.125, 0.2892], ["Ge", 0.8778, 0.375, 0.2892], ["Si", 0.6223, 0.625, 0.2892], ["Ge", 0.8778, 0.875, 0.2892], ["Si", 0.0027, 0.0, 0.2479], ["Ge", 0.2472, 0.25, 0.2479], ["Si", 0.0027, 0.5, 0.2479], ["Ge", 0.2472, 0.75, 0.2479], ["Si", 0.5027, 0.0, 0.2479], ["Ge", 0.7472, 0.25, 0.2479], ["Si", 0.5027, 0.5, 0.2479], ["Ge", 0.7472, 0.75, 0.2479], ["Si", 0.1223, 0.375, 0.2066], ["Ge", 0.3778, 0.125, 0.2066], ["Si", 0.1223, 0.875, 0.2066], ["Ge", 0.3778, 0.625, 0.2066], ["Si", 0.6223, 0.375, 0.2066], ["Ge", 0.8778, 0.125, 0.2066], ["Si", 0.6223, 0.875, 0.2066], ["Ge", 0.8778, 0.625, 0.2066], ["Si", 0.0027, 0.25, 0.1653], ["Ge", 0.2472, 0.0, 0.1653], ["Si", 0.0027, 0.75, 0.1653], ["Ge", 0.2472, 0.5, 0.1653], ["Si", 0.5027, 0.25, 0.1653], ["Ge", 0.7472, 0.0, 0.1653], ["Si", 0.5027, 0.75, 0.1653], ["Ge", 0.7472, 0.5, 0.1653], ["Si", 0.1223, 0.125, 0.1239], ["Ge", 0.3778, 0.375, 0.1239], ["Si", 0.1223, 0.625, 0.1239], ["Ge", 0.3778, 0.875, 0.1239], ["Si", 0.6223, 0.125, 0.1239], ["Ge", 0.8778, 0.375, 0.1239], ["Si", 0.6223, 0.625, 0.1239], ["Ge", 0.8778, 0.875, 0.1239], ["Si", 0.0028, 0.0028, 0.082], ["Ge", 0.2468, 0.25, 0.0815], ["Si", 1.0, 0.5015, 0.0815], ["Ge", 0.2462, 0.7499, 0.0813], ["Si", 0.5033, 0.9986, 0.0804], ["Ge", 0.7497, 0.2474, 0.0837], ["Si", 0.4984, 0.505, 0.0848], ["Ge", 0.748, 0.7466, 0.0821], ["Si", 0.1059, 0.3646, 0.0398], ["Ge", 0.3839, 0.133, 0.0387], ["Si", 0.1192, 0.8743, 0.0394], ["Ge", 0.3861, 0.6306, 0.0398], ["Si", 0.6328, 0.39, 0.0484], ["Ge", 0.8808, 0.1313, 0.0394], ["Si", 0.6133, 0.8553, 0.0389], ["Ge", 0.8868, 0.6331, 0.0382], ["Si", 0.0146, 0.2262, 0.9913], ["Ge", 0.2387, 0.0128, 0.9991], ["Si", 0.99, 0.7698, 0.9941], ["Ge", 0.2462, 0.4928, 0.0079], ["Si", 0.5275, 0.2682, 0.0065], ["Ge", 0.7747, 0.9631, 0.0084], ["Si", 0.5284, 0.7094, 0.9903], ["Ge", 0.7352, 0.5178, 0.0011], ["O", 0.6918, 0.3699, 0.5492], ["Si", 0.131, 0.0635, 0.7045], ["Si", 0.1887, 0.3597, 0.8064], ["Si", 0.8867, 0.1633, 0.6662], ["O", 0.7231, 0.8725, 0.5973], ["O", 0.7071, 0.8609, 0.5212], ["O", 0.4629, 0.2382, 0.8305], ["O", 0.8745, 0.7642, 0.8572], ["Ca", 0.8917, 0.3395, 0.5708], ["Si", 0.4741, 0.4405, 0.62], ["O", 0.669, 0.1969, 0.9061], ["O", 0.0908, 0.2687, 0.572], ["O", 0.3861, 0.871, 0.4306], ["Si", 0.4455, 0.6678, 0.6622], ["O", 0.3484, 0.0794, 0.8778], ["Si", 0.8093, 0.909, 0.9301], ["O", 0.99, 0.6234, 0.7386], ["O", 0.0301, 0.1647, 0.6844], ["O", 0.5707, 0.3558, 0.7726], ["O", 0.409, 0.7752, 0.63], ["O", 0.7523, 0.6156, 0.7388], ["Si", 0.0671, 0.1587, 0.542], ["Ca", 0.2059, 0.6636, 0.7568], ["Si", 0.838, 0.9723, 0.7762], ["O", 0.4772, 0.3503, 0.9695], ["Si", 0.2222, 0.7188, 0.5012], ["O", 0.8604, 0.0139, 0.658], ["N", 0.3716, 0.6995, 0.7054], ["O", 0.5903, 0.6699, 0.6649], ["Si", 0.9363, 0.738, 0.8153], ["Si", 0.9742, 0.5138, 0.7727], ["Ca", 0.8385, 0.1766, 0.8707], ["O", 0.3197, 0.6273, 0.8785], ["O", 0.3666, 0.267, 0.5052], ["Ca", 0.2335, 0.8397, 0.6664], ["O", 0.1196, 0.6219, 0.5172], ["Si", 0.7302, 0.7397, 0.8666], ["O", 0.99, 0.5058, 0.9311], ["Si", 0.9151, 0.9222, 0.693], ["Si", 0.6277, 0.1229, 0.9432], ["Si", 0.0667, 0.5004, 0.4963], ["O", 0.1259, 0.0423, 0.5661], ["O", 0.5543, 0.0112, 0.4596], ["Si", 0.4248, 0.0998, 0.8373], ["O", 0.1157, 0.4736, 0.7808], ["N", 0.6381, 0.6314, 0.4349], ["O", 0.6903, 0.602, 0.8639], ["Si", 0.2365, 0.2725, 0.4852], ["O", 0.8862, 0.9925, 0.9014], ["O", 0.925, 0.1342, 0.5356], ["Si", 0.3539, 0.0993, 0.9262], ["Si", 0.4005, 0.9005, 0.5983], ["N", 0.2619, 0.0623, 0.6796], ["Si", 0.5968, 0.9155, 0.804], ["Si", 0.0688, 0.0977, 0.802], ["N", 0.6886, 0.9967, 0.7754], ["Si", 0.4076, 0.8241, 0.7326], ["O", 0.4975, 0.4636, 0.4652], ["N", 0.9696, 0.2551, 0.9453], ["O", 0.9195, 0.5916, 0.81], ["O", 0.6341, 0.1845, 0.9873], ["Ca", 0.8331, 0.7203, 0.5619], ["O", 0.5351, 0.0048, 0.8388], ["N", 0.477, 0.8513, 0.7786], ["Ca", 0.5591, 0.1909, 0.6142], ["O", 0.9447, 0.4578, 0.517], ["O", 0.7873, 0.4203, 0.9617], ["O", 0.1854, 0.4089, 0.497], ["O", 0.4487, 0.7751, 0.9582], ["O", 0.8645, 0.3923, 0.4255], ["O", 0.1198, 0.9967, 0.8341], ["O", 0.6835, 0.6002, 0.5295], ["N", 0.7165, 0.2308, 0.4663], ["O", 0.1055, 0.1098, 0.989], ["Ca", 0.7951, 0.0407, 0.4874], ["O", 0.4556, 0.4801, 0.8267], ["Ca", 0.7201, 0.5243, 0.6697], ["O", 0.1871, 0.8462, 0.5225], ["O", 0.5249, 0.5152, 0.5795], ["O", 0.3956, 0.5391, 0.6449], ["O", 0.6565, 0.8115, 0.8322], ["O", 0.8355, 0.3703, 0.8884], ["Ca", 0.6296, 0.1835, 0.7369], ["O", 0.0828, 0.7598, 0.8181], ["O", 0.6538, 0.0662, 0.5565], ["O", 0.2467, 0.8667, 0.5963], ["Ca", 0.6535, 0.8577, 0.661], ["N", 0.3971, 0.0588, 0.594], ["O", 0.2943, 0.8466, 0.8335], ["O", 0.7721, 0.5421, 0.5991], ["N", 0.8772, 0.8128, 0.7758], ["N", 0.6238, 0.6035, 0.9748], ["O", 0.4686, 0.926, 0.7021], ["Si", 0.9059, 0.3898, 0.9306], ["O", 0.1193, 0.1062, 0.4216], ["Ca", 0.9432, 0.2294, 0.7496], ["O", 0.3173, 0.3503, 0.7805], ["O", 0.0037, 0.8464, 0.5767], ["Si", 0.669, 0.505, 0.5665], ["Ca", 0.7013, 0.5176, 0.7963], ["Si", 0.3603, 0.3727, 0.9403], ["Ca", 0.6522, 0.4497, 0.9103], ["Si", 0.6405, 0.9206, 0.5599], ["O", 0.4914, 0.0749, 0.9395], ["O", 0.3076, 0.2367, 0.9337], ["Si", 0.3562, 0.4976, 0.8633], ["N", 0.4673, 0.0021, 0.6318], ["O", 0.4996, 0.1617, 0.6882], ["N", 0.2683, 0.9917, 0.9463], ["N", 0.2638, 0.4753, 0.9564], ["O", 0.7223, 0.8088, 0.9097], ["Si", 0.415, 0.0489, 0.6786], ["O", 0.1407, 0.1734, 0.5007], ["Si", 0.8579, 0.7139, 0.7349], ["O", 0.3943, 0.3314, 0.6031], ["N", 0.2657, 0.8611, 0.7504], ["N", 0.1002, 0.2423, 0.8102], ["O", 0.3441, 0.0559, 0.7994], ["O", 0.87, 0.2102, 0.6218], ["Si", 0.1359, 0.8941, 0.5647], ["Ca", 0.3613, 0.823, 0.9043], ["O", 0.0636, 0.9331, 0.6894], ["O", 0.0428, 0.5284, 0.4492], ["N", 0.9163, 0.0769, 0.8029], ["O", 0.5915, 0.3906, 0.6425], ["O", 0.8021, 0.2248, 0.699], ["O", 0.9336, 0.9608, 0.4488], ["Ca", 0.0724, 0.0355, 0.9226], ["Ca", 0.5465, 0.1732, 0.5021], ["O", 0.234, 0.4261, 0.848], ["O", 0.3555, 0.6697, 0.5102], ["Ca", 0.7501, 0.4401, 0.4852], ["O", 0.5025, 0.8614, 0.5628], ["Ca", 0.8754, 0.0183, 0.589], ["O", 0.1135, 0.0818, 0.7523], ["Ca", 0.245, 0.1933, 0.6115], ["Si", 0.4528, 0.3537, 0.8], ["Si", 0.1523, 0.8589, 0.8466], ["O", 0.8835, 0.0075, 0.7304], ["Ca", 0.5514, 0.7344, 0.4982], ["O", 0.1409, 0.8315, 0.8928], ["Ca", 0.1362, 0.6143, 0.9168], ["Si", 0.3372, 0.9101, 0.7914], ["N", 0.8799, 0.8698, 0.9748], ["O", 0.7113, 0.0014, 0.9542], ["Ca", 0.3896, 0.4686, 0.5232], ["N", 0.8522, 0.7881, 0.691], ["O", 0.424, 0.4185, 0.8987], ["O", 0.8805, 0.4097, 0.7651], ["O", 0.1954, 0.7338, 0.4541]]}, "definitions": "The barrier for holes is the channel's valence edge less the insulator's, and that for electrons is the insulator's conduction edge less the channel's. By our own rule, the glass's valence edge passes over one filled level for every 20 anions, which in oxides usually puts it 0.2 to 0.7 eV under the highest, and with nitrogen can put it further. Its conduction edge passes over up to as many empty levels that are spread over fewer than ten atoms.", "notes_on_the_results": {"why_null": "Most of this design's stacks have no gap, so charge can cross their interfaces and pin the line-up. The mean barriers are left null, as are those of each stack with no gap."}, "run_times": ["r²SCAN and HSE06 on the channel's crystal in our DFT code (8 atoms): 40 s on 16 vCPUs (AMD EPYC).", "melt, quench and vibrations of the glass with PET-MAD, 6 runs (118 atoms): 1,782 to 1,885 s each on 4 vCPUs (AMD EPYC).", "r²SCAN relaxation of the glass in our DFT code, 6 runs (118 atoms): 143 to 249 s each on 16 vCPUs (AMD EPYC, Intel Xeon).", "levels of the glass in our DFT code, once with HSE06 and twice with dielectric-dependent PBE0, 6 runs (118 atoms): 214 to 504 s each on 16 vCPUs (AMD EPYC, Intel Xeon).", "melt and quench of the insulator on the channel with PET-MAD, 10 runs (238 atoms): 566 to 3,839 s each on 16 vCPUs (AMD EPYC, Intel Xeon).", "r²SCAN relaxation of the stack in our DFT code, 10 runs (238 atoms): 177 to 350 s each on 16 vCPUs (AMD EPYC, Intel Xeon)."]}